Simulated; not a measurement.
{"material": "perovskite BaZrO₃ with 1 Mg for Ba in 8 formula units, stress-free", "wanted": "its permittivity, soft modes and gap, as a capacitor's dielectric", "series": ["perovskite BaZrO₃ with 1 M for Ba in 8 formula units, stress-free: M changes", "perovskite BaMO₃ with 1 Mg for Ba in 8 formula units, stress-free: M changes", "perovskite AZrO₃ with 1 Mg for A in 8 formula units, stress-free: A changes"], "method": "Plane-wave PAW DFT in VASP 6.6.1 (a patched build, r10), at 0 K and without spin, in a neutral periodic cell, Ba₇MgZr₈O₂₄. It has a cutoff of 600 eV, mostly the GW potentials, a correction for Pulay stress, and 8 k-points, moved a quarter of a step off Γ. The learned potential PET-MAD searched for distortions from 34 shaken starts, and PBEsol relaxed its lowest 2 minima and went on from the lowest. Each functional relaxed the atoms and the lattice itself, and went on downhill wherever a vibration at Γ was unstable, alone or with a strain, whose stiffness was taken from the learned potential. So only distortions with this cell's period were tried. Force constants are by central differences: along all 117 directions in PBEsol, and along the soft and polar ones (19 in r²SCAN+rVV10 and 20 in the LDA) in the others, with PBEsol's between the rest. Optical permittivities and Born charges are by perturbation theory, which VASP doesn't have for meta-GGAs. So each permittivity that is labelled r²SCAN+rVV10 has that functional's structure and forces, but PBEsol's optical part and Born charges on that structure. For fields of 1 MV/cm, the atoms are relaxed at fixed strain under the field's forces on their zero-field Born charges, with the symmetry that the field leaves. Gaps are on a finer mesh through Γ. A hybrid's is for the r²SCAN+rVV10 structure, as PBEsol's gap there plus the hybrid's change from it on a coarse mesh. The dielectric-dependent hybrid is PBE0 with its share of exact exchange set to 1 over PBEsol's mean optical permittivity there.", "definitions": "Permittivities are relative and at fixed strain, for one domain with classical ions at 0 K, and have no part from moving walls, hopping defects or carriers. a, b and c are the conventional axes of the ideal perovskite structure, as this cell deforms them. Where it shears them, values along a, b and c are along the three perpendicular directions that lie nearest to them. A mean is a third of the trace. A numerical range is for every force constant being 0.1 eV/Å² stiffer or softer, and a permittivity is given as over a value where a direction that carries a dipole is too flat to resolve. The permittivity between two fields is the change in electric displacement over the change in field, each applied to the relaxed cell. An axis's soft mode is the lowest transverse vibration that gives at least a tenth of the ions' permittivity along it, or else the one that gives most. Where several give about a tenth, a slight change in the forces can change which that is. A negative frequency is an imaginary one. A polar distortion is one that allows a polarisation which the ions on their ideal sites wouldn't, and may be only a dopant's off-centring. Shifts are from the nearest ideal sites, less the anions' mean shift. Their polarisation has no part from the electrons, and includes that of the atoms that move around a dopant or vacancy, which isn't ferroelectricity. Space groups hold within 0.012 Å, and coordinations are Hoppe's effective ones. A cell's framework is the bonds of the cations on Zr's sites, up to 1.3 times each one's mean length. The cell counts as its phase while it keeps most of the ideal framework's bonds, gains few others, and keeps roughly its shape, so it may be tilted, distorted, or rebuilt around a dopant.", "known_errors": ["Against measurements, where the first method is judged by marks that were set beforehand. In these checks alone, a cell with any polar distortion counts as having a 1/ε of 0, since none of the measured crystals is ferroelectric.", "1/ε of zirconates, hafnates, scandates and like perovskites at room temperature, in r²SCAN+rVV10, PBEsol and the LDA: 22 values are off by a mean 10%, 13% and 11%, or with signs −2.5%, −8% and −2.3% (mark 20%). That passes.", "1/ε between undoped oxides or their axes, in r²SCAN+rVV10, PBEsol and the LDA: 20 changes are off by 23%, 24% and 26% of their mean size (mark 50%); the sign is right in 20, 20 and 20 of 20 (mark 80%). That passes. Scored again afterwards, with each polar cell's own permittivity: 20 changes are off by 24%, 26% and 26% of their mean size; the sign is right in 20, 19 and 20 of 20.", "1/ε with doping or alloying, in rutile, perovskites and MgO, where Al in rutile has only a sign, in r²SCAN+rVV10, PBEsol and the LDA: 7 changes are off by 132%, 122% and 136% of their mean size (mark 50%); the sign is right in 8, 5 and 7 of 10 (mark 80%). That misses. Scored again afterwards, with each polar cell's own permittivity: 7 changes are off by 62%, 72% and 63% of their mean size; the sign is right in 8, 6 and 7 of 10.", "The permittivity in a field has no check against measurements for such oxides.", "Undoped oxides' soft modes at room temperature, in r²SCAN+rVV10, PBEsol and the LDA: 11 values are off by a mean 17%, 27% and 15%, or with signs −14%, −27% and −9% (mark 15%). That misses.", "Undoped oxides' lattice constants at room temperature, in r²SCAN+rVV10, PBEsol and the LDA: 12 values are off by a mean 0.2%, 0.3% and 1.2%, or with signs −0.2%, −0.3% and −1.2% (mark 0.5%). That passes.", "Undoped oxides' optical permittivity, which for the first method is PBEsol's on its structure, in r²SCAN+rVV10, PBEsol and the LDA: 7 values are off by a mean 15%, 16% and 15%, or with signs 15%, 16% and 15% (mark 10%). That misses.", "Undoped oxides' gaps, mostly optical ones, in HSE06, the dielectric-dependent hybrid, r²SCAN+rVV10, PBEsol and the LDA: 18 values are off by a mean 8%, 6%, 29%, 42% and 40%, or with signs −2.6%, 3.0%, −29%, −42% and −40% (mark 10%); 11 changes are off by 38%, 20%, 38%, 48% and 43% of their mean size (mark 50%); the sign is right in 10, 11, 10, 9 and 10 of 11 (mark 80%). That passes.", "A ferroelectric cell's permittivity is that of one frozen domain. So a dopant or strain that makes it more polar can lower it here, and yet raise it at room temperature, by bringing the Curie point nearer. No such permittivity has a check against measurements.", "A finer k-mesh moved a soft mode's force constant by up to 0.1 eV/Å² in rutile, anatase and SrTiO₃, which is about 3% of a permittivity of 100, and 30% of one of 1,000. Equivalent axes can differ by as much. Four cases were repeated whole on finer meshes, which moved their gaps by under 1%.", "In the first 63 repeats in Quantum ESPRESSO, with other potentials, PBEsol's 1/ε differed by a median 3%. Soft crystals differed more: KTaO₃'s permittivity was about 330 here and 2,500 there, and BaO's 109 and 75.", "A doped cell is one arrangement, and not an average over them. So the arrangement, and the cell's shape, can decide the sign of a change, and of a trend with the share.", "The learned potential slightly favours polar forms. Of the first 135 cells that were searched again from another seed, two ended lower, by 1 and 4 meV per formula unit. "], "doubts": ["Some of these results are doubtful; see the notes after them."], "static_permittivity_along_a_b_c": {"r²SCAN+rVV10": [32.8, 32.8, 33.9], "PBEsol": [36.5, 36.5, 38.4], "LDA": [33.2, 33.2, 34.4]}, "mean_static_permittivity": {"r²SCAN+rVV10": 33.1, "PBEsol": 37.2, "LDA": 33.6}, "principal_static_permittivities": {"r²SCAN+rVV10": [30.6, 33.9, 34.9], "PBEsol": [33.2, 38.4, 39.8], "LDA": [30.3, 34.4, 36.2]}, "optical_permittivity_along_a_b_c": {"PBEsol on the r²SCAN+rVV10 structure": [4.83, 4.83, 4.84], "PBEsol": [4.83, 4.83, 4.84], "LDA": [4.82, 4.82, 4.83]}, "along c (the most polarisable axis in PBEsol)": {"static_permittivity's_numerical_range": {"r²SCAN+rVV10": [33.2, 34.7], "PBEsol": [37.4, 39.5], "LDA": [33.6, 35.3]}, "permittivity_between_fields_of_±1_MV_per_cm": {"r²SCAN+rVV10": 33.8, "PBEsol": 38.2, "LDA": 34.6}, "polarisation_gained_in_each_field_uC_per_cm2": {"r²SCAN+rVV10": [2.9, 2.9], "PBEsol": [3.29, 3.29], "LDA": [2.98, 2.98]}, "energy_stored_in_each_field_J_per_cm3": {"r²SCAN+rVV10": [1.44, 1.44], "PBEsol": [1.64, 1.64], "LDA": [1.49, 1.49]}}, "soft_mode_along_a_b_c_per_cm": {"r²SCAN+rVV10": [226, 226, 220], "PBEsol": [217, 217, 105], "LDA": [225, 225, 216]}, "its_share_of_the_ions'_permittivity": {"r²SCAN+rVV10": [0.17, 0.17, 0.54], "PBEsol": [0.17, 0.17, 0.12], "LDA": [0.2, 0.2, 0.45]}, "the_cell's_lowest_and_highest_optical_vibration_per_cm": {"PBEsol": [71, 788]}, "gap_eV": {"r²SCAN+rVV10": 3.94, "PBEsol": 3.42, "LDA": 3.44, "HSE06": 4.96, "dielectric-dependent hybrid": 5.32}, "dielectric-dependent_hybrid's_share_of_exact_exchange": 0.207, "space_group": {"r²SCAN+rVV10": "Amm2, with a polar distortion", "PBEsol": "Amm2, with a polar distortion", "LDA": "Amm2, with a polar distortion"}, "a_b_c_A": {"r²SCAN+rVV10": [4.191, 4.191, 4.151], "PBEsol": [4.178, 4.178, 4.137], "LDA": [4.146, 4.146, 4.106]}, "angles_deg": {"r²SCAN+rVV10": [90.0, 90.0, 90.7], "PBEsol": [90.0, 90.0, 90.7], "LDA": [90.0, 90.0, 90.8]}, "volume_per_formula_unit_A3": {"r²SCAN+rVV10": 72.91, "PBEsol": 72.21, "LDA": 70.57}, "mean_polar_shift_of_Zr_along_a_b_c_A": {"r²SCAN+rVV10": [-0.062, 0.062, 0.0], "PBEsol": [-0.064, 0.064, 0.0], "LDA": [-0.062, 0.062, 0.0]}, "polarisation_of_the_ions'_shifts_by_formal_charges_uC_per_cm2": {"r²SCAN+rVV10": 17.1, "PBEsol": 17.6, "LDA": 17.6}, "mean_angle_at_the_anions_that_join_octahedra_deg": {"r²SCAN+rVV10": 166.8, "PBEsol": 166.0, "LDA": 165.6}, "what_explains_them_in_r²SCAN+rVV10": {"by_element": {"Ba": {"mean_bond_A": 2.895, "shortest_bond_A": 2.689, "coordination": 10.6, "largest_shift_A": 0.16, "mean_PBEsol_born_charge_along_a_b_c_e": [2.75, 2.75, 2.63]}, "Mg": {"mean_bond_A": 2.142, "shortest_bond_A": 2.106, "coordination": 5.0, "largest_shift_A": 1.16, "mean_PBEsol_born_charge_along_a_b_c_e": [2.07, 2.07, 2.39]}, "Zr": {"mean_bond_A": 2.102, "shortest_bond_A": 2.034, "coordination": 5.9, "largest_shift_A": 0.14, "mean_PBEsol_born_charge_along_a_b_c_e": [5.89, 5.89, 6.07]}, "O": {"largest_shift_A": 0.45, "mean_PBEsol_born_charge_along_a_b_c_e": [-2.85, -2.85, -2.89]}}, "framework's_bonds": {"ideal": 48, "lost": 0, "new": 0}, "valence_edge": {"over_the_mean_potential_at_the_oxygen_cores_eV": 121.73, "elements'_shares": {"O": 0.99}}, "conduction_edge": {"over_the_mean_potential_at_the_oxygen_cores_eV": 125.67, "elements'_shares": {"Zr": 0.86, "O": 0.08, "Ba": 0.06}}}, "changes": {"from": "perovskite BaZrO₃, stress-free", "1000 over the mean static permittivity": {"r²SCAN+rVV10": 9.6, "PBEsol": 8.9, "LDA": 9.2, "methods_agree_on_the_sign": "yes"}, "the permittivity between fields of ±1 MV/cm along the most polarisable axis": {"r²SCAN+rVV10": -14.6, "PBEsol": -18.0, "LDA": -15.2, "methods_agree_on_the_sign": "yes"}, "the gap, in eV": {"r²SCAN+rVV10": 0.2, "PBEsol": 0.17, "LDA": 0.16, "HSE06": 0.21, "dielectric-dependent hybrid": 0.25, "methods_agree_on_the_sign": "yes"}}, "r²SCAN+rVV10_structure": {"cell_A": [[8.383, -0.05, 0.0], [-0.05, 8.383, 0.0], [0.0, 0.0, 8.302]], "fractional_positions": {"Ba": "0.0079 0.9921 0.0000; 0.0057 0.5067 0.0000; 0.0014 0.5069 0.5000; 0.4933 0.9943 0.0000; 0.4931 0.9986 0.5000; 0.4920 0.5080 0.0000; 0.4960 0.5040 0.5000", "Mg": "0.9075 0.0925 0.5000", "Zr": "0.2433 0.2449 0.2549; 0.2433 0.2449 0.7451; 0.2487 0.7513 0.2528; 0.2487 0.7513 0.7472; 0.7439 0.2561 0.2443; 0.7439 0.2561 0.7557; 0.7551 0.7567 0.2549; 0.7551 0.7567 0.7451", "O": "0.2154 0.2546 0.0000; 0.9986 0.2333 0.3030; 0.2603 0.9970 0.2345; 0.2900 0.2454 0.5000; 0.9986 0.2333 0.6970; 0.2603 0.9970 0.7655; 0.2623 0.7377 0.0000; 0.0030 0.7397 0.2345; 0.2505 0.4948 0.2542; 0.2564 0.7436 0.5000; 0.0030 0.7397 0.7655; 0.2505 0.4948 0.7458; 0.7824 0.2176 0.0000; 0.5022 0.2446 0.2242; 0.7667 0.0014 0.3030; 0.7309 0.2691 0.5000; 0.5022 0.2446 0.7758; 0.7667 0.0014 0.6970; 0.7454 0.7846 0.0000; 0.5052 0.7495 0.2542; 0.7554 0.4978 0.2242; 0.7546 0.7100 0.5000; 0.5052 0.7495 0.7458; 0.7554 0.4978 0.7758"}}, "notes_on_the_results": {"doubts": ["In r²SCAN+rVV10, PBEsol and the LDA the cell is polar, so its permittivity may be a frozen ferroelectric's, and far from that at room temperature."]}, "run_times": ["a search with the learned potential PET-MAD (40 atoms): 124 s on 16 vCPUs (Intel Xeon).", "PBEsol relaxation in VASP, 3 runs (40 atoms): 178 to 450 s each on 32 vCPUs (AMD EPYC, Intel Xeon).", "PBEsol forces on displaced atoms in VASP, 4 runs (40 atoms): 1,322 to 2,060 s each on 32 vCPUs (AMD EPYC, Intel Xeon).", "r²SCAN+rVV10 relaxation in VASP (40 atoms): 1,590 s on 32 vCPUs (AMD EPYC).", "PBEsol permittivity and Born charges by perturbation theory in VASP, 2 runs (40 atoms): 1,781 to 2,894 s each on 32 vCPUs (AMD EPYC, Intel Xeon).", "r²SCAN+rVV10 forces on displaced atoms in VASP, 4 runs (40 atoms): 865 to 1,604 s each on 32 vCPUs (AMD EPYC, Intel Xeon).", "r²SCAN+rVV10 relaxation under constant forces in VASP (40 atoms): 1,630 s on 32 vCPUs (AMD EPYC).", "r²SCAN+rVV10 levels on a fine mesh in VASP (40 atoms): 673 s on 32 vCPUs (Intel Xeon).", "PBEsol relaxation under constant forces in VASP (40 atoms): 338 s on 32 vCPUs (AMD EPYC).", "PBEsol levels on a fine mesh in VASP, 2 runs (40 atoms): 565 to 588 s each on 32 vCPUs (Intel Xeon).", "LDA relaxation in VASP (40 atoms): 267 s on 32 vCPUs (AMD EPYC).", "LDA forces on displaced atoms in VASP, 2 runs (40 atoms): 195 to 1,513 s each on 32 vCPUs (AMD EPYC, Intel Xeon).", "LDA permittivity and Born charges by perturbation theory in VASP (40 atoms): 1,934 s on 32 vCPUs (AMD EPYC).", "LDA relaxation under constant forces in VASP (40 atoms): 227 s on 32 vCPUs (Intel Xeon).", "LDA levels on a fine mesh in VASP (40 atoms): 494 s on 32 vCPUs (AMD EPYC).", "HSE06 single point in VASP (40 atoms): 934 s on 32 vCPUs (Intel Xeon).", "dielectric-dependent hybrid single point in VASP (40 atoms): 708 s on 32 vCPUs (Intel Xeon)."]}